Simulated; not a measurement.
{"formula": "AuScO2", "space_group": "R-3m", "property": "band gap under pressure", "method": {"name": "r²SCAN, from cells of slightly less and more volume with the shape and atoms relaxed, at 0 K", "program": "dft", "known_error": "In our tests of r²SCAN on nine mostly stiff crystals without moments, the gap's dE/d ln V was on average 1.0 eV from the measured one and its dE/dP 7 meV per GPa, though a soft crystal's error per GPa can be many times that."}, "notes": ["The slopes leave out spin–orbit coupling, which can change them.", "The remaining notes are on the crystal's structure and ground state.", "In our tests on compounds of Rh, Ir, Pd, Pt or Au with oxygen or a halogen, the gap in r²SCAN was typically 30 to 50% narrower than HSE06's, which may itself be too wide.", "With spin–orbit coupling a gap in r²SCAN is usually too narrow, so it needn't be nearer the real one than the gap without."], "structure": {"cell": {"a": 3.236, "c": 18.255}, "sites": [["Au", "3a", 0, 0, 0], ["Sc", "3b", 0, 0, 0.5], ["O", "6c", 0, 0, 0.112]], "relaxed_in": "r²SCAN", "starting_structure": "a calculated one from the Open Quantum Materials Database"}, "values": {"gap_slope_with_pressure_meV_per_GPa": -8.3, "gap_slope_with_log_volume_eV": 1.17, "least_direct_gap_slope_with_log_volume_eV": 2.87, "hydrostatic_bulk_modulus_GPa": 142}, "ground_state": {"method": "r²SCAN", "program": "dft", "energy_above_hull_meV_per_atom": 18, "band_gap_eV": 2.22, "band_gap_with_spin_orbit_eV": 2.05, "magnetic_order": "none"}, "notes_on_the_results": {"notes": ["With 2% less and more volume (steps of 0.02 in ln V), and the shape and atoms relaxed, the pressure changes by +2.97 and −2.73 GPa, which is a bulk modulus of 142 GPa. Each 1% of volume changes a by 0.45% and c by 0.11%.", "The r²SCAN gap changes by −25 meV when squeezed and by +22 meV when stretched, so dE/d ln V is 1.17 eV and dE/dP is −8.3 meV per GPa.", "The least direct gap changes by −60 meV when squeezed and by +54 meV when stretched, so its dE/d ln V is 2.87 eV and its dE/dP is −20.1 meV per GPa."]}, "run_times": {"this_property": ["r²SCAN relaxation in a fixed cell, 5 runs (4 atoms, 722 k-points): from 8 s (2 steps) to 11 s (3 steps) on 4 vCPUs (AMD EPYC), summing to 47 s.", "r²SCAN single point with band energies, 3 runs (4 atoms, 196 k-points, bands at 60 k-points): 4 to 5 s each on 4 vCPUs (AMD EPYC), summing to 14 s.", "Together these used 4.1 vCPU-minutes."]}}